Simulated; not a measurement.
{"formula": "Cs3La2YTe6", "space_group": "C2/m", "property": "electric field gradients and quadrupole couplings", "method": {"name": "r²SCAN+rVV10", "program": "dft", "known_error": "In our tests on 74 crystals, 83 quadrupole couplings of various elements lay typically 10% from the measured ones, and within 25% four times in five, though small ones can be far off."}, "notes": ["The gradients are for atoms at rest. Vzz is the tensor's principal value of largest size. A coupling is the size of eQVzz/h, for the isotope's tabulated quadrupole moment Q (Stone, IAEA, INDC(NDS)-0833, 2021). A site's number counts its element's sites in the structure's order.", "Spin–orbit coupling is left out, which can move the gradients at and beside Te. In our tests it moved some heavy elements' by next to nothing, and Bi's in Bi₂Se₃ by over half.", "The remaining notes are on the crystal's structure and ground state.", "The gap in r²SCAN+rVV10 is typically 20 to 30% too narrow, by our tests.", "With spin–orbit coupling a gap in r²SCAN+rVV10 is usually too narrow, so it needn't be nearer the real one than the gap without."], "values": {"sites": {"Cs1": {"Vzz_1e21_V_per_m2": -9.02, "asymmetry": 0.01, "isotope": "133Cs", "quadrupole_coupling_size_MHz": 0.748, "highest_NQR_line_MHz": 0.16}, "Cs2": {"Vzz_1e21_V_per_m2": -8.89, "asymmetry": 0.01, "isotope": "133Cs", "quadrupole_coupling_size_MHz": 0.737, "highest_NQR_line_MHz": 0.158}, "La": {"Vzz_1e21_V_per_m2": 2.33, "asymmetry": 0.07, "Vzz_axis": "at 57° to its shortest bond (to Te)", "isotope": "139La", "quadrupole_coupling_size_MHz": 11.6, "highest_NQR_line_MHz": 2.48}, "Y": {"Vzz_1e21_V_per_m2": 0.29, "asymmetry": 0.61}, "Te1": {"Vzz_1e21_V_per_m2": 3.53, "asymmetry": 0.19}, "Te2": {"Vzz_1e21_V_per_m2": 3.4, "asymmetry": 0.11}}}, "structure": {"cell": {"a": 8.061, "b": 13.962, "c": 9.256, "beta": 106.89}, "sites": [["Cs", "2a", 0, 0, 0], ["Cs", "4g", 0, 0.3296, 0], ["La", "4h", 0, 0.1663, 0.5], ["Y", "2d", 0, 0.5, 0.5], ["Te", "4i", 0.2437, 0, 0.6974], ["Te", "8j", 0.2263, 0.3388, 0.6956]], "relaxed_in": "r²SCAN+rVV10", "starting_structure": "a calculated one from the Alexandria database"}, "ground_state": {"method": "r²SCAN+rVV10", "program": "dft", "energy_above_hull_meV_per_atom": 5, "magnetic_order": "none"}, "run_times": {"this_property": ["r²SCAN+rVV10 single point with electric field gradients (12 atoms, 100 k-points): 24 s on 16 vCPUs (Intel Xeon)."]}}